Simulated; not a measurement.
{"formula": "Y5Sc3Se8", "space_group": "R-3m", "property": "optical response and colour of a metal", "method": {"name": "r²SCAN", "program": "dft", "known_error": "In our tests on 21 metals, its reflectance near 633 nm missed the measured one by 4 percentage points in the median, but by 19 to 28 in copper, TiN and AuAl₂, and in an earlier test by 38 in VN."}, "notes": ["The spectrum is that of independent particles, without local fields or spin–orbit coupling. The free electrons' damping isn't calculated, but taken as 0.1 eV. The transitions between bands are smeared by 0.1 eV, and their lifetimes, which would smooth peaks and dips, are left out.", "A reflectance is a flat surface's at normal incidence, and the colour is that of its mirror reflection in daylight. They and ε are means over polarisations. The film is free-standing and has that mean ε, and the sunlight is AM1.5G. The sphere is far smaller than the wavelength, and a value for a range is a mean over photon energy. The dip is the lowest clear local minimum from 390 to 750 nm, and its place is only rough.", "The lowest plasmon is taken as the first energy at which ε₁ rises through zero with an ε₂ under 2, or under 5 if that zero is sharp. The strongest peak of energy loss can lie far higher."], "structure": {"cell": {"a": 7.998, "c": 19.574}, "sites": [["Y", "3a", 0, 0, 0], ["Y", "3b", 0, 0, 0.5], ["Y", "9d", 0.5, 0, 0.5], ["Sc", "9e", 0.5, 0, 0], ["Se", "6c", 0, 0, 0.2552], ["Se", "18h", 0.1632, 0.8368, 0.5868]], "relaxed_in": "r²SCAN", "starting_structure": "a calculated one from the Alexandria database"}, "values": {"unscreened_plasma_energy_of_free_electrons_eV": 5.58, "polarisation_of_plasmon_and_onset": "none, as they are those of the mean ε", "lowest_plasmon_eV": 2.69, "interband_onset_eV": null, "width_of_clear_window_above_plasmon_eV": 0.0, "reflectance_percent": {"450 nm": 13, "550 nm": 50, "633 nm": 71, "650 nm": 73}, "permittivity_at_633_nm": {"ε1": -4.7, "ε2": 2.4}, "dip_in_reflectance": {"wavelength_nm": 400, "reflectance_percent": 5}, "interband_ε2": {"0.5 eV": 10, "0.75 eV": 4.4, "1 eV": 3.3, "1.25 eV": 2.8, "1.5 eV": 2.4, "2 eV": 2.0, "3 eV": 1.1, "5 eV": 6.7}, "plasmonic_quality_−ε1/ε2_at_633_nm": 1.9, "colour_CIELAB": {"L*": 77, "a*": 3, "b*": 50, "C*": 50}, "sunlight_absorbed_by_an_opaque_piece_percent": 33, "daylight_through_a_10_nm_film_percent": 77, "width_of_hyperbolic_range_eV": 0.0, "absorption_of_a_small_sphere_in_water_um2_per_um3": {"400 to 700 nm": 49, "700 to 1350 nm": 6.4}, "mean_interband_ε2_from_800_to_2500_nm": 3.9}, "ground_state": {"method": "r²SCAN", "program": "dft", "energy_above_hull_meV_per_atom": 27, "magnetic_order": "none"}, "notes_on_the_results": {"notes": ["With the transitions between bands, the lowest plasmon lies at 2.69 eV, where the mean ε₁ rises through zero and ε₂, with the free electrons' part, is 1.6. By axis, the lowest plasmons are: 2.69 eV across c and 2.68 eV along c.", "The mean ε₂ of the transitions between bands is already over 1 at 0.3 eV, the lowest energy that is looked at, so no onset is given. But it falls under 1 higher up. Counting only energies below 5 eV, it stays there longest from 3.08 eV, and that stretch ends at 3.59 eV. It is over 1 at the plasmon, so no clear window, in which it would stay under 1, opens there.", "At 633 nm, depending on the polarisation, it reflects 70% across c and 72% along c, a contrast of 3 points by the unrounded values.", "Between 0.5 and 5 eV, a small sphere of it in water absorbs with its most prominent peak at 2.10 eV, where its cross-section for each volume is 97 μm² per μm³ and ε is −3.4 + 2.1i for the polarisation that absorbs most. The sphere's plasmon needs ε₁ near −3.5 and a small ε₂.", "From 7.51 eV to 7.72 eV, ε₁ is negative for one polarisation and positive for another. But to count as hyperbolic it has to be larger in size than ε₂ in both, and no such range is 0.05 eV wide. Within that stretch it comes nearest at 7.56 eV, where ε is 0.12 + 7.1i across c and −0.13 + 7.5i along c."]}, "run_times": {"this_property": ["r²SCAN single point with independent-particle optics (16 atoms, 6×6×6 k-mesh, 252 bands, k·p interpolation between the k-points): 4.2 min on 4 vCPUs (Intel Xeon)."]}}